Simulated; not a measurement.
{"formula": "Ho3Si3O10F", "space_group": "P2_1/c", "property": "refractive index and optical absorption", "method": {"name": "r²SCAN by independent particles, moved to HSE06's gap, without excitons, local fields, phonons or spin–orbit coupling", "program": "our DFT code", "known_error": "We have no test with 4f electrons held in the core, and in our tests on 54 other crystals with direct gaps over 1.2 eV, it missed the refractive index measured below the gap by 3% on average."}, "notes": ["The 4f electrons of Ho are held in the core, so every transition from or to them is missing, and the real crystal can absorb light below these onsets.", "The onsets share the error of HSE06's gap. In our tests on 19 crystals other than halides to which it gave over 6 eV, HSE06 missed the measured gap, mostly an edge of absorption, by 0.65 eV on average, and was usually too narrow.", "The remaining notes are on the crystal's structure and ground state.", "Ho is calculated as trivalent, with its 4f electrons held in the core, so their moment and levels are left out. Its PAW file is pslibrary's, regenerated with an added f projector that was set by agreement with VASP.", "The gap in r²SCAN is usually too narrow, but the 4f levels that are left out, above all Pr's and Tb's, can really lie inside a wide gap, and make the real one narrower still."], "structure": {"cell": {"a": 7.293, "b": 11.09, "c": 11.866, "beta": 120.29}, "sites": [["Ho", "4e", 0.0959, 0.2281, 0.1889], ["Ho", "4e", 0.244, 0.0318, 0.9813], ["Ho", "4e", 0.3053, 0.0982, 0.5042], ["Si", "4e", 0.214, 0.5367, 0.2082], ["Si", "4e", 0.2158, 0.587, 0.7409], ["Si", "4e", 0.3778, 0.7444, 0.1099], ["O", "4e", 0.0052, 0.6043, 0.1919], ["O", "4e", 0.0133, 0.1446, 0.8033], ["O", "4e", 0.1501, 0.0243, 0.1373], ["O", "4e", 0.1541, 0.0904, 0.6292], ["O", "4e", 0.2133, 0.68, 0.4824], ["O", "4e", 0.3031, 0.6074, 0.1217], ["O", "4e", 0.3503, 0.5505, 0.8926], ["O", "4e", 0.3874, 0.6787, 0.7318], ["O", "4e", 0.3971, 0.5213, 0.3617], ["O", "4e", 0.3957, 0.2265, 0.381], ["F", "4e", 0.2561, 0.2146, 0.0604]], "relaxed_in": "r²SCAN", "starting_structure": "a measured one from the Crystallography Open Database"}, "values": {"refractive_index_at_long_wavelengths": 1.72, "electronic_permittivity": 2.95, "refractive_index_at_589_nm": 1.73, "refractive_index_at_589_nm_by_polarisation": {"along b": 1.72, "at 5° from a": 1.73, "nearly perpendicular to the ab plane": 1.75}, "birefringence_at_long_wavelengths": 0.031, "birefringence_at_589_nm": 0.032, "abbe_number": 70, "onset_of_direct_absorption_at_1_per_μm_eV": 7.61, "onset_above_band_gap_eV": 0.59, "onset_of_direct_absorption_at_10_per_μm_eV": 8.11, "direct_absorption_at_589_nm_per_μm": 0, "efficiency_of_an_ideal_solar_cell_0.5_μm_thick_by_direct_absorption_percent": 0.0}, "ground_state": {"method": "r²SCAN", "program": "our DFT code", "energy_above_hull_meV_per_atom": 0, "magnetic_order_without_4f_moments": "none"}, "notes_on_the_results": {"notes": ["Every transition is moved up by 1.11 eV, which makes the least direct gap 7.04 eV, as in HSE06. That is also its band gap, to within 0.02 eV.", "The transition across r²SCAN's least direct gap, at Γ, is weak: its Kane energy 2|p|²/m is 0.28 eV, as a mean over polarisations. The first transition at that point whose mean Kane energy is 1 eV or more lies 0.83 eV higher.", "Direct absorption that is under 1 per μm, but can still matter in a thick piece, begins at the least direct gap of 7.04 eV.", "Some polarisation reaches 1 per μm at 7.59 eV, and at 7.82 eV all of them do, a spread of 0.22 eV. The first polarisation lies along b and the last at 11° from c, 90° apart.", "Up to 14 eV, the mean ε₂, smoothed by 0.1 eV, has a peak of 4.1 at 11.7 eV."]}, "run_times": {"this_property": ["Our DFT code, HSE06 single point with band energies (68 atoms, 8 k-points, bands at 5 k-points): 10 min on 32 vCPUs (AMD EPYC).", "Our DFT code, r²SCAN single point with independent-particle optics (68 atoms, 24 k-points, 481 bands, k·p interpolation between the k-points): 2.4 min on 16 vCPUs (AMD EPYC).", "Our DFT code, r²SCAN single point with independent-particle optics (68 atoms, 24 k-points, 1 k-point for the optics, 190 empty bands): 60 s on 16 vCPUs (AMD EPYC).", "Together these used 6.4 vCPU-hours."]}}